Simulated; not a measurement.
{"formula": "CoPuBr6", "space_group": "C2/m", "property": "band gap", "method": {"name": "HSE06, without phonons or spin–orbit coupling", "program": "dft", "known_error": "We have no test on such magnets, and in our tests on four magnetic dioxides of actinides HSE06 missed the measured gap by 0.3 eV on average."}, "notes": ["Whether the gap is direct is judged in the zone of the magnetic cell, which is twice as large as the crystal's primitive cell and folds its bands.", "Spin–orbit coupling, which is left out, splits a partly filled f shell, and may change this gap markedly.", "The remaining notes are on the crystal's structure and ground state.", "A partly filled 5f shell has several states in r²SCAN, and a calculation can end in one that is up to 0.1 eV per atom above the lowest, with another gap and another ranking of the magnetic orders.", "r²SCAN puts the filled 5f levels of plutonium too high and the empty ones too low, so the real gap may be much wider than r²SCAN's, as it was by 1.5 to 2 eV in our tests of three dioxides.", "r²SCAN+U+rVV10 can choose the wrong magnetic order, or give one to a crystal that really has none."], "caution": "The crystal's structure or ground state is in some doubt; see the notes after the results.", "structure": {"cell": {"a": 6.585, "b": 11.451, "c": 6.664, "beta": 90.04}, "sites": [["Co", "2a", 0, 0, 0], ["Pu", "2c", 0, 0, 0.5], ["Br", "4i", 0.3195, 0, 0.2337], ["Br", "8j", 0.1567, 0.1596, 0.7691]], "relaxed_in": "r²SCAN+U+rVV10 (U = 2.3 eV on Co)", "starting_structure": "a calculated one from the Alexandria database"}, "values": {"band_gap_eV": 2.01, "gap_type": "indirect", "least_direct_gap_eV": 2.07, "band_gap_with_spin_orbit_eV": null, "sizes_of_the_largest_moments_within_atomic_spheres_μB": {"Pu": 4.09, "Co": 2.67}}, "ground_state": {"method": "r²SCAN+U+rVV10", "program": "dft", "energy_above_hull_meV_per_atom": 37, "band_gap_eV": 0.92, "band_gap_with_spin_orbit_eV": 0.99, "magnetic_order": "antiferromagnetic", "kind_of_order_is_decided_in_this_method": false}, "notes_on_the_results": {"notes": ["HSE06 with spin–orbit coupling isn't set up here for magnets. The change that the coupling makes in r²SCAN+U+rVV10 would leave a gap of 2.08 eV, but what it does to this partly filled shell there needn't hold in HSE06.", "The remaining notes are on the crystal's structure and ground state.", "The crystal's structure is within 0.1 Å of space group P-31m.", "The ground state's moments on plutonium are the spins alone, without the orbital moments that spin–orbit coupling brings. The real moments on plutonium, and their order, may be quite different, or they may vanish.", "The magnetic order is undecided, since the lowest states are too close to rank with confidence.", "The gap depends on the order: in r²SCAN+U+rVV10 and on the same k-points, another state, with a net moment of 7.0 μB per formula unit, has a gap that is 0.06 eV narrower."]}, "run_times": {"this_property": ["HSE06 single point with band energies, 2 runs (16 atoms, 18 k-points, bands at 7 k-points, spin-polarised): 9.2 to 13 min each on 32 vCPUs (Intel Xeon).", "PBEsol+U single point, 2 runs (16 atoms, 6 k-points, spin-polarised): 21 s to 1.9 min each on 4 vCPUs (Intel Xeon).", "PBEsol+U search for the lowest filling of the orbitals (16 atoms, 6 k-points, spin-polarised, light settings): 3.2 min on 4 vCPUs (Intel Xeon).", "Together these used 12 vCPU-hours."]}}